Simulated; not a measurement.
{"formula": "Cu2(SO4)3", "space_group": "R-3", "property": "magnetic ground state among collinear orders", "method": {"name": "r²SCAN", "program": "dft", "known_error": "On insulators without a U in our tests, it told rightly whether a magnet has a net moment or is an antiferromagnet in 124 of 135, missed measured ordered moments by 0.4 μB on average, and gave an order to 9 of 22 that really have none. Its competing phases and elements may have used one too. Put on one zero, their energies agreed within 0.13 meV per atom in nine of ten, but about one magnetic run in fifty ended in another state."}, "notes": ["The moments are spins alone, and a site's is that within a sphere whose radius is about 0.4 of its atom's shortest bond.", "A label such as Cu1 counts that element's sites, in the structure's order."], "caution": "Some of these results are doubtful; see the notes after them.", "structure": {"cell": {"a": 8.036, "c": 22.138}, "sites": [["Cu", "6c", 0, 0, 0.1449], ["Cu", "6c", 0, 0, 0.3448], ["S", "18f", 0, 0.2918, 0.2504], ["O", "18f", 0.0115, 0.2149, 0.1912], ["O", "18f", 0.0499, 0.8361, 0.0884], ["O", "18f", 0.0933, 0.8628, 0.3985], ["O", "18f", 0.0959, 0.8632, 0.7038]], "relaxed_in": "r²SCAN", "starting_structure": "a calculated one from the Materials Project"}, "values": {"magnetic_order": "ferromagnetic", "kind_of_order_is_decided_in_this_method": true, "net_moment_μB_per_formula_unit": 4.0, "magnetisation_T": 0.23, "site_moments_μB": {"Cu1": 1.04, "Cu2": 1.03, "O1": 0.11, "O2": 0.17, "O3": 0.11, "O4": 0.13}, "list_of_orders": [{"order": "parallel spins", "energy_meV_per_magnetic_atom": 0}, {"order": "spins opposed in none of the Cu1–Cu2 pairs at 4.43 Å and all of the Cu2–Cu2 pairs at 4.67 Å", "energy_meV_per_magnetic_atom": 4.0}, {"order": "spins opposed in all of the Cu1–Cu2 pairs at 4.43 Å and none of the Cu2–Cu2 pairs at 4.67 Å", "energy_meV_per_magnetic_atom": 6.6}]}, "ground_state": {"method": "r²SCAN", "program": "dft", "energy_above_hull_meV_per_atom": 38}, "notes_on_the_results": {"notes": ["By their coarse meshes of k-points, the list's energies can be several meV off.", "Learned potentials relaxed some other structures of this formula and put them higher, and DFT didn't calculate them, so one may still be lower.", "This is the lowest state found from 19 collinear starts. The list's distances and energies, per Cu, are from rougher runs with fewer k-points, on the structure relaxed from parallel spins. With the two compared states relaxed and with the full k-points, the best other state of short period (spins opposed in none of the Cu1–Cu2 pairs at 4.43 Å and 1/3 of Cu2–Cu2 at 4.67 Å) lies 8.2 meV per Cu higher. An order that turns over less often, as with two layers up and two down, lies closer to parallel spins, at +3.3 meV per Cu with the full k-points, but isn't counted as the best other state. At least one more order whose period is longer than the shortest in its direction lies closer too, and isn't counted either. The list leaves out further states, from +8.8 up.", "Without a U, the gap in r²SCAN of a compound with moments on an open d shell can be several times too narrow."]}}